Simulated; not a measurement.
{"property": "core-level binding energies and their shifts (XPS)", "surface": "hydroxylated monoclinic HfO₂(-111), with 2.3 terminal OH and 2.3 bridging OH per nm²", "species": "ZnMe2 (dimethylzinc), adsorbed whole. Its Zn is bonded to 1 Hf and 1 O of the surface; 1 of its C is bonded to 1 Hf of the surface.", "structure_from": "r²SCAN+rVV10 in our DFT code relaxed it, after a search with a learned potential. It's a structure in which the adsorbate stays whole, but not the lowest.", "series": ["Core levels after adsorption of ZnMe2 on hydroxylated crystalline oxides, changing the oxide", "Core levels after adsorption of ZnMe2 on the metals, nitrides and oxides that meet in selective deposition, changing the surface", "Core levels after adsorption of ZnMe2 on monoclinic HfO₂(-111), changing how the surface is ended"], "slab": "The slab was cut from the bulk crystal, with 3 trilayers, of which the lowest is held. Water was split on it, at places that were sought with the learned potential PET-MAD and ranked in r²SCAN+rVV10. Its back has the same ending, which is held too. Here its cell has 18 H, 78 O, 36 Hf, Zn and 2 C in all, on 1.31 nm², which makes 0.76 of the added species per nm². A terminal OH can lean over to bridge two Hf at almost no change of energy, so an adsorbate can move it. On the like face of ZrO₂ every OH is bridging.", "definition": "A binding energy is the energy that takes one electron out of that atom's core shell, with the other electrons relaxed and the nuclei held, as in the main line of an X-ray photoelectron spectrum (XPS). It counts from the clean face's vacuum level, with the substrate's own lines held where they are on the clean face, as spectra are aligned in practice. A measured spectrum counts from the sample's Fermi level, and so lies several eV lower, so it's the distances between the lines here, the substrate's included, that compare with one. A shift is this line less the other, so that a positive one is a higher binding energy. Its initial-state part is the change in the depth of the shell's Kohn–Sham level without a hole, and its final-state part is the rest, which is negative where the hole is better screened. Satellites, multiplets and vibrations are left out.", "method": "Plane-wave PAW DFT in VASP 6.6.1, in r²SCAN, HSE06 and PBEsol, all on that one structure, with a cutoff of 450 eV, real-space projectors, Gaussian smearing of 0.05 eV, the Γ point, and the Coulomb kernel cut off across the vacuum. The PAW files are H, O, Hf_sv_GW, Zn and C. Each energy is the difference of two self-consistent total energies, with and without the hole (ΔSCF). The hole is spherical and has no spin, and the rest of the core is frozen. The runs have no spin. The electron leaves the slab. Our own classical correction turns the thin slab, with a hole in every cell, into a thick solid with one hole. It treats the hole as a charge in a layered dielectric (after Komsa and Pasquarello, Phys. Rev. Lett. 110, 095505, 2013), whose permittivity is the slab's own answer to a field in r²SCAN. With a hole the bands' fillings are held, with few or no empty bands, so VASP's warnings of too few bands and of their order are expected. The energy is minimised until a step gains under 3 meV, or for at most 16 steps (twice, if those still gain over 30), in PBEsol from the ground state's orbitals, and then in each other functional from the last one's. That aims at the state which grows out of the ground state, though where the hole pulls an empty level down, electrons can drift into it. Charges are Bader's, from critic2, and count the hole's own. They're only a rough guide to a shift, since a hole makes its atom's basin swell, and the border between two atoms of one element moves easily. So a species' gain of Bader electrons overstates what the hole draws from the slab, most of all where its atom is bonded to the surface. A bond here is a distance within about 0.4 Å of the sum of two covalent radii.", "scale": "The calculation gives only differences, so each functional is made to match one measured line of each element, which no shift depends on: Zn 2p3/2 at 1021.8 eV from the Fermi level in zinc (as given by the X-Ray Data Booklet), with HSE06 made to match r²SCAN on ZnMe2 gas instead; C 1s at 290.84 eV in CH4 gas (as given by Wang and Chong, 2025); Hf 4f7/2 at 14.2 eV from the Fermi level in hafnium (as given by the X-Ray Data Booklet), with HSE06 made to match r²SCAN on HfCl4 gas instead; O 1s at 539.9 eV in H2O gas (as given by Ozaki et al., 2016). ", "known_errors": "Our lab check was on OH, water and small molecules on oxides, half of them on TiO₂. r²SCAN missed 14 measured shifts between two lines of one element in one sample by 0.30 eV on average, or 11% of their mean size (HSE06 by 0.31 eV and PBEsol by 0.29 eV), and by 1.1 at most, and had the right sign in 14 of the 14 of 0.2 eV or more. It missed 4 distances between lines of unlike elements by 0.34 eV on average, or 0.16% (HSE06 by 0.26 eV and PBEsol by 0.53 eV), and by 0.5 at most. That met our own marks. It had no case like this one, with such a species on this sort of substrate, so these values' errors may be larger. A transition metal's own line in a compound is less sure: r²SCAN missed 6 measured shifts of Ti, Cr, Fe and Co between gases by 0.45 eV on average, or 18% (HSE06 by 0.30 eV). The scale of Zn and Hf is set in a metallic crystal, and carries over to other materials less well. On such scales r²SCAN's binding energies of gases were off from measurements by -0.1 to +0.1 eV for Sn, -1.2 to -0.3 eV for Ti, -1.1 to -0.3 eV for Cr, +0.3 to +0.4 eV for Fe and +0.2 to +0.9 eV for Co (at most 0.3%), and no other element was tested. A distance between such a line and another element's has that error too, and shifts between like compounds should be surer. On the molecules by which we chose the PAW files, r²SCAN's shifts differed on average from those of all-electron PySCF, whose whole core relaxes, by 0.14 eV for Zn (6%; 3 molecules; 0.29 eV in the final-state part alone), 0.05 eV for C (1%; 10 molecules; 0.03 eV in the final-state part alone), 0.04 eV for Hf (2%; 3 molecules; 0.25 eV in the final-state part alone) and 0.03 eV for O (2%; 8 molecules; 0.05 eV in the final-state part alone). In tests on a few insulators and semiconductors, a line moved by 0.03 eV on average and 0.16 at most with the holes twice as far apart, at the same coverage (21 holes, in PBEsol); by 0.03 eV on average and 0.10 at most with a thicker slab (9 holes, in PBEsol); by 0.01 eV on average and 0.08 at most with a finer k-mesh (15 holes, in PBEsol); by 0.03 eV on average and 0.13 at most with a cutoff of 600 eV and exact projectors (9 holes, in r²SCAN). Between our thin slabs of one compound, the distance of the substrate's own lines from each other varies by up to about 0.4 eV (0.7 in SrTiO₃). No shift of a surface species from a free molecule was checked against measurements, and such a one also has the error of the face's vacuum level. The lines are for this coverage, and include the field of the species in the other cells. In three PBEsol tests outside metals, a quarter of the coverage moved a line by 0.14 to 0.37 eV, or 14 to 27% of the species' change to the vacuum level. A line also depends on its structure: bonds 0.02 Å shorter moved one molecule's Hf 4f by 0.22 eV.", "substrate": {"about": "Its own lines are of a hole on one atom near the clean slab's middle, which is only 5 Å under its outermost atoms, moved by their initial-state shifts to the mean of that element's atoms there.", "binding_energy_eV": {"Hf 4f7/2": {"r²SCAN": 21.33, "HSE06": 21.31, "PBEsol": 20.97}, "O 1s": {"r²SCAN": 535.2, "HSE06": 535.2, "PBEsol": 535.35}}, "standard_deviation_of_those_atoms'_levels_in_r²SCAN_eV": {"Hf": 0.05, "O": 0.21}, "electronic_permittivity_in_the_slab's_middle_in_r²SCAN": 4.5, "change_of_the_vacuum_level_from_the_clean_face's_in_r²SCAN_eV": -0.13}, "lines": [{"line": "Zn 2p3/2", "atom": "Zn1", "which_is": "Zn in ZnMe2, bonded to 2 C, and to O and Hf of the surface", "atoms_like_it_with_itself": 1, "bond_lengths_ang": {"C": [1.95, 2.04], "surface O": [2.12], "surface Hf": [2.86]}, "height_over_the_clean_face's_outermost_heavy_atom_ang": 0.5, "binding_energy_eV": {"r²SCAN": 1026.79, "HSE06": 1026.82, "PBEsol": 1026.71}, "shifts": [{"from": "free ZnMe2's Zn bonded to 2 C", "eV": {"r²SCAN": -1.9, "HSE06": -1.86, "PBEsol": -1.95}, "initial-state_part_in_r²SCAN_eV": -0.46, "final-state_part_in_r²SCAN_eV": -1.44}], "in_r²SCAN": {"bader_charge_without_and_with_the_hole_e": [0.95, 1.51], "species'_gain_of_bader_electrons_with_the_hole": 0.21, "correction_for_the_hole's_images_already_included_eV": 2.57}}, {"line": "C 1s", "atom": "C2", "which_is": "C in ZnMe2, bonded to 3 H and Zn, and to Hf of the surface", "atoms_like_it_with_itself": 1, "bond_lengths_ang": {"H": [1.09, 1.1, 1.1], "Zn": [2.04], "surface Hf": [2.58]}, "height_over_the_clean_face's_outermost_heavy_atom_ang": 0.9, "binding_energy_eV": {"r²SCAN": 288.71, "HSE06": 288.76, "PBEsol": 288.8}, "shifts": [{"from": "free ZnMe2's C bonded to 3 H and Zn", "eV": {"r²SCAN": -0.85, "HSE06": -0.8, "PBEsol": -0.89}, "initial-state_part_in_r²SCAN_eV": 0.6, "final-state_part_in_r²SCAN_eV": -1.45}], "in_r²SCAN": {"bader_charge_without_and_with_the_hole_e": [-0.57, -1.27], "species'_gain_of_bader_electrons_with_the_hole": 0.21, "correction_for_the_hole's_images_already_included_eV": 2.63}}, {"line": "C 1s", "atom": "C3", "which_is": "C in ZnMe2, bonded to 3 H and Zn", "atoms_like_it_with_itself": 1, "bond_lengths_ang": {"H": [1.09, 1.09, 1.1], "Zn": [1.95]}, "height_over_the_clean_face's_outermost_heavy_atom_ang": 1.2, "binding_energy_eV": {"r²SCAN": 288.43, "HSE06": 288.43, "PBEsol": 288.52}, "shifts": [{"from": "free ZnMe2's C bonded to 3 H and Zn", "eV": {"r²SCAN": -1.13, "HSE06": -1.12, "PBEsol": -1.17}, "initial-state_part_in_r²SCAN_eV": 0.24, "final-state_part_in_r²SCAN_eV": -1.37}], "in_r²SCAN": {"bader_charge_without_and_with_the_hole_e": [-0.43, -1.22], "species'_gain_of_bader_electrons_with_the_hole": 0.16, "correction_for_the_hole's_images_already_included_eV": 2.68}}, {"line": "Hf 4f7/2", "atom": "Hf4", "which_is": "surface Hf bonded to 6 O, and to C and Zn of the species", "atoms_like_it_with_itself": 1, "bond_lengths_ang": {"O": [2.02, 2.07, 2.12, 2.2, 2.22, 2.23], "species C": [2.58], "species Zn": [2.86]}, "height_over_the_clean_face's_outermost_heavy_atom_ang": -1.6, "binding_energy_eV": {"r²SCAN": 21.51, "HSE06": 21.51, "PBEsol": 21.14}, "shifts": [{"from": "the substrate's own line", "eV": {"r²SCAN": 0.18, "HSE06": 0.2, "PBEsol": 0.17}, "initial-state_part_in_r²SCAN_eV": 0.16, "final-state_part_in_r²SCAN_eV": 0.02}], "in_r²SCAN": {"bader_charge_without_and_with_the_hole_e": [2.62, 2.72], "correction_for_the_hole's_images_already_included_eV": 2.34}}, {"line": "O 1s", "atom": "O5", "which_is": "surface O bonded to 3 Hf, and to Zn of the species", "atoms_like_it_with_itself": 1, "bond_lengths_ang": {"Hf": [2.14, 2.21, 2.22], "species Zn": [2.12]}, "height_over_the_clean_face's_outermost_heavy_atom_ang": -1.4, "binding_energy_eV": {"r²SCAN": 534.95, "HSE06": 534.94, "PBEsol": 535.09}, "shifts": [{"from": "the substrate's own line", "eV": {"r²SCAN": -0.26, "HSE06": -0.25, "PBEsol": -0.25}, "initial-state_part_in_r²SCAN_eV": -0.24, "final-state_part_in_r²SCAN_eV": -0.02}], "in_r²SCAN": {"bader_charge_without_and_with_the_hole_e": [-1.35, -0.83], "correction_for_the_hole's_images_already_included_eV": 2.36}}], "agreement_of_the_functionals": {"shifts_whose_sign_they_agree_on": 5, "shifts_whose_sign_they_disagree_on": 0, "their_mean_span": "0.05 eV, or 6% of the shifts' mean size"}, "clean_face's_top_atoms'_binding_energies_in_r²SCAN_eV": ["O bonded to H and Hf, 0.0 Å deep: 535.96", "Hf bonded to 7 O, 1.9 Å deep: 21.28", "Hf bonded to 7 O, 2.2 Å deep: 21.59", "O bonded to H and 2 Hf, 0.6 Å deep: 536.22", "O bonded to 3 Hf, 1.3 Å deep: 534.75", "O bonded to 3 Hf, 1.2 Å deep: 535.15", "Hf bonded to 6 O, 1.9 Å deep: 21.52", "O bonded to 4 Hf, 2.8 Å deep: 535.51", "O bonded to 3 Hf, 2.0 Å deep: 534.75", "O bonded to 3 Hf, 1.7 Å deep: 535.11", "O bonded to 3 Hf, 3.2 Å deep: 535.19"], "structure": {"about": "In Å, with z along the outward normal. The atoms with lines are numbered, and the rest of the species and the slab's nearest atoms follow.", "cell_ang": [[11.87, 0.0, 0.0], [-4.945, 11.033, 0.0], [0.0, 0.0, 23.0]], "atoms": ["Zn1 0.00 0.00 0.00", "C2 -0.46 1.95 0.40", "C3 -0.04 -1.83 0.68", "Hf4 0.01 1.90 -2.13", "O5 -0.88 -0.12 -1.93", "H 0.18 2.82 0.20", "H -0.21 1.74 1.46", "H -1.50 2.29 0.40", "H 0.51 -2.57 0.08", "H 0.45 -1.87 1.66", "H -1.06 -2.20 0.83", "O 1.28 3.43 -2.47", "O 1.03 0.92 -3.65", "O -1.76 1.88 -3.30", "Hf -0.48 -2.16 -2.43", "O -1.07 3.78 -1.75", "Hf -2.99 0.27 -2.46", "O 1.77 0.95 -1.15", "O 2.36 -4.02 -0.55", "H -2.56 -0.36 0.10", "H 2.25 1.70 -0.70", "O -2.55 -1.68 -3.16", "O 1.54 -1.57 -2.29", "O -3.27 -0.30 -0.53", "O 0.63 -3.96 -2.51", "O 3.00 3.29 -0.52", "O -1.72 -3.71 -1.69", "H 3.15 -4.06 -0.01", "H -3.37 5.48 -0.77", "O -0.43 -2.35 -4.40", "Hf 0.18 5.28 -2.47", "H -4.04 -1.87 -0.77", "Hf 2.77 0.02 -2.78", "Hf 2.62 -3.40 -2.47", "Hf -2.86 3.72 -2.76"]}, "run_times": ["the ground state of a slab in VASP, in PBEsol and then r²SCAN and then HSE06, with its answer to a field (135 atoms): 3,966 s on 16 vCPUs (AMD EPYC).", "a core hole of a slab in VASP, in PBEsol and then r²SCAN and then HSE06, 5 runs (135 atoms): 1,820 to 2,392 s each on 16 vCPUs (AMD EPYC, Intel Xeon)."]}